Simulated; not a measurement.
{"formula": "OsSbS", "space_group": "P2_1/c", "property": "Mössbauer parameters", "of": {"nucleus": "189Os"}, "method": {"name": "r²SCAN", "program": "dft", "known_error": "These runs use's own PAW data, which differ from the ground state's."}, "notes": ["The parameters are for atoms at rest. Velocities are for the γ ray of 36.2 keV. The coupling is eQVzz, for the ground level's tabulated quadrupole moment Q of +860 mb (Stone, IAEA, INDC(NDS)-0833, 2021).", "The isomer shift is against a source of ¹⁸⁹Ir, from the density at the nucleus by a straight line that is fitted to the measured shifts of 5 sites. So few sites, none of them in an alloy, make the known error itself unsure, and three of them are complex ions, which we calculated in salts of our own choice. We haven't compared this nucleus's calculated couplings with measured ones.", "Spin–orbit coupling is left out, which can move the gradients at and beside Os and Sb. In our tests it moved some heavy elements' by next to nothing, and Bi's in Bi₂Se₃ by over half.", "The remaining notes are on the crystal's structure and ground state.", "The gap in r²SCAN is typically 20 to 30% too narrow, by our tests."], "values": {"sites": {"Os": {"isomer_shift_mm_per_s": 0.81, "quadrupole_coupling_mm_per_s": -9.69, "Vzz_1e21_V_per_m2": -13.6, "asymmetry": 0.05, "Vzz_axis": "towards a neighbouring S"}}}, "structure": {"cell": {"a": 6.243, "b": 6.164, "c": 6.252, "beta": 111.48}, "sites": [["Os", "4e", 0.2044, 0.0132, 0.1978], ["Sb", "4e", 0.3509, 0.6296, 0.1277], ["S", "4e", 0.1466, 0.1323, 0.8197]], "relaxed_in": "r²SCAN", "starting_structure": "a calculated one from the Materials Project"}, "ground_state": {"method": "r²SCAN", "program": "dft", "energy_above_hull_meV_per_atom": 0, "magnetic_order": "none"}, "notes_on_the_results": {"notes": ["By Löwdin's projections in the DFT code, Os's d orbitals hold 7.19 electrons, and dxy + dx²−y² − (dxz + dyz)/2 − dz² is −0.26, with z along the axis of Vzz. These counts move charge from anions to cations, so they compare only between sites with like neighbours, and to about 0.03 electron. A positive imbalance makes Vzz more positive, but uneven p orbitals, which aren't counted, often outweigh it."]}, "run_times": {"this_property": ["r²SCAN single point with electric field gradients (12 atoms, 180 k-points): 73 s on 4 vCPUs (Intel Xeon).", "r²SCAN single point (12 atoms, 180 k-points): 25 s on 4 vCPUs (AMD EPYC).", "Together these used 6.5 vCPU-minutes."]}}